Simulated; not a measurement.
{"property": "hyperfine couplings of a paramagnetic defect, as ESR and ENDOR would see them", "host": "silicon", "formula": "Si", "defect": "a vacancy of Si next to a vacancy of Si", "symbol": "v_Si–v_Si", "charge": 1, "spin_S": "1/2", "method": "Every coupling is calculated by DFT, and not measured, in the plane-wave PAW program VASP 6.6.1 (a patched build), with the tensors as in Szász, Hornos, Marsman and Gali (Phys. Rev. B 88, 075202). Each is under its method's name: the screened hybrid HSE06; DD-PBE0, an unscreened hybrid with a share of 1/ε∞ = 0.089 of exact exchange (with ε∞ from HSE06 in our DFT code); the meta-GGA r²SCAN; or the GGA PBEsol. With less exact exchange a trapped carrier tends to spread further. The cell has 216 sites, on r²SCAN's lattice from our DFT code, with the Γ point alone, a cutoff of 280 eV and the PAW files Si_GW. The starting structure and the spin came from an earlier search over sites, shapes and spins, in r²SCAN and HSE06 in our DFT code. HSE06 relaxed it at that spin, aiming at forces under 0.05 eV/Å. Each method was then made self-consistent at that one structure and spin, from HSE06's orbitals. To show the one k-point's error, which is probably smaller in the hybrids, PBEsol was also run on a 2×2×2 Monkhorst–Pack mesh. It leaves out the frozen core's polarisation at Si. The calculation is scalar-relativistic, with no spin–orbit coupling, and so has no g shift and no orbital term. It has no vibrations either. Nuclear spins, moments and abundances are from EasySpin's table, after Stone (IAEA INDC(NDS)-0658 and 0650).", "lab_check": "For nuclei other than transition-metal guests' own, the method passed its check against 73 measured couplings of 45 centres: HSE06's median error in a coupling's size was 7%, with 65 within 30%. DD-PBE0's was 7%, r²SCAN's 10% and PBEsol's 19%. HSE06's median error in 16 measured quadrupole couplings' sizes was 8%, and 58 of 71 centres had the point group of their source's model. Signs weren't checked, and many of the measured values were read from abstracts or from others' tables. Another 8 measured centres have no finished calculation.", "known_error": "In tests in HSE06 on a few centres, the largest coupling of the atom with the most spin changed by up to 7% in a cell twice as large (5 centres, in SiC, AlN, Si₃N₄ and HfO₂), by up to 3% with a higher cutoff and finer grids (9 centres), and by under 1% when relaxed further (10). In the first two of those tests, weaker couplings changed by up to 11% and 6%. All of those were at the Γ point. For five more centres in smaller cells of InGaZnO₄, In₂O₃ and ZnO, three of them at a mean-value point, the higher cutoff and finer grids changed none by over 4%. In narrower gaps the spin reaches further, and the errors are larger: for Se⁺ in Si, in PBEsol, 512 sites on a mesh changed the nearest Si's coupling by about 20%, and a weaker one by over a factor of two. Each PAW file was tested on a few small radicals or free ions, against all-electron X2C in PySCF in the same functional, with the coupling's operator by our own code. Each isotope below has VASP's error in a for the worst test with s-like spin, and for the worst with pure p or d spin, whose a comes from polarisation alone, where there was such a test. Those errors are percentages of the all-electron HSE06 value, and a positive one lies on the side away from zero. With p or d spin, much of r²SCAN's and PBEsol's difference from HSE06 in a is this error in the core's treatment, so b and the atoms' spins compare the functionals more fairly. The field gradients weren't tested in that way. Quadrupole couplings of B, Zn, Ga, Ge and In may be somewhat off. Searching 61 defects again, with three times the random moves, found a lower state at 7 of their 183 stable charges (4%).", "definitions": "Couplings are for H = S·A·I, with the state's whole spin S, and include the sign of the isotope's magnetic moment. The isotropic part a is the contact term. The axial part b is half of the dipolar principal value of largest size, so an axial tensor has a + 2b along its axis and a − b across it. At g = 2, 28.0 MHz splits a line by 1 mT. Vzz is the electric field gradient's principal value of largest size, and η is |Vxx − Vyy|/|Vzz|. In the methods other than HSE06, b and Vzz are from the principal values whose axes lie nearest to HSE06's. An atom's spin is the net spin, in electrons, of all the space that is nearer to it than to any other atom, so a vacancy's is shared among its neighbours. The parts by angular momentum are those within its PAW sphere, which misses much of a diffuse orbital and can take in some of a neighbour's. Places are in Å from the defect's middle. They and the axes are in the Cartesian frame of the primitive cell below. A small v is a vacancy.", "notes": ["The search's own lowest state was relaxed too, and in HSE06 lies 0.01 eV below this one, which is too close to tell which is the ground state.", "The search's lowest state in HSE06 has unlike spins at the divacancy's two ends, unlike the C2h model that explains its ESR (Watkins and Corbett, Phys. Rev. 138, A543, as described by Pesola et al., Phys. Rev. B 58, 1106). So this state was started from r²SCAN's more even structure at the charge +1, by our choice."], "structure_in_HSE06": {"in_words": "A 4-fold site of Si is empty. A 4-fold site of Si is empty. The two empty sites are 2.36 Å apart.", "atoms_as_element_x_y_z_spin": ["Si 0.41 -2.04 1.83 0.01", "Si -1.83 -2.04 -0.41 0.01", "Si -0.42 2.04 -1.84 0.01", "Si 1.84 2.04 0.42 0.01", "Si 2.09 -0.67 -2.09 0.35", "Si -2.09 0.68 2.09 0.35"]}, "spin_on_all_atoms_by_element": {"HSE06": {"Si": 1.0}, "DD-PBE0": {"Si": 1.0}, "r²SCAN": {"Si": 1.0}, "PBEsol": {"Si": 1.0}, "PBEsol on the mesh": {"Si": 1.0}}, "isotopes": {"²⁹Si": {"I": "1/2", "γ/2π_MHz/T": -8.465, "natural_abundance_percent": 4.6832, "tests_on_radicals": {"with s-like spin": {"all_electron_a_in_HSE06_MHz": -416, "VASP's_error_percent": {"HSE06": 1, "r²SCAN": -5, "PBEsol": 2}}, "with pure p spin": {"all_electron_a_in_HSE06_MHz": -145, "VASP's_error_percent": {"HSE06": 3, "r²SCAN": -15, "PBEsol": 8}}, "VASP's_error_in_b_in_HSE06_percent": -1}}}, "about_the_shells": "No symmetry was imposed on the runs. The approximate point group has those of the crystal's operations that keep the nearby atoms within 0.07 Å (0.2 Å in a flexible network, if its bonds match), and the main spins and their couplings within 15%, in HSE06 or on a mesh if one was run. Spins and tensors are averaged over it, since the supercell and its k-point often have less symmetry than the defect. Where they split like nuclei by more than that, the group found is too low. A shell is the nuclei of one element that lie about as far from the defect's middle and whose principal values match within about 5% of the largest, by symmetry or by chance. Its values are their mean, and its place, neighbours and axis are those of one of them. Only the defect's own atoms, those with the most spin and the most strongly coupled are given, and none that lies nearly as close to the defect's image in the next cell. The values are for one frozen structure, whose spin can be gathered on fewer atoms than ESR finds. A real centre that hops or tunnels between like distortions shows their average, and one on another of the host's sites may differ.", "approximate_point_group": "C2h", "shells": [{"nucleus": "²⁹Si", "count": 2, "role": "the one with the most spin in HSE06", "place_Å": "2.09 -0.67 -2.09", "neighbours": "3 Si at 2.33 to 2.34 Å", "spin_on_each_atom": {"HSE06": 0.349, "DD-PBE0": 0.311, "r²SCAN": 0.359, "PBEsol": 0.255, "PBEsol on the mesh": 0.247}, "spin_in_its_sphere_in_HSE06": {"s": 0.022, "p": 0.113, "d": -0.001}, "isotropic_a_MHz": {"HSE06": -186, "DD-PBE0": -164, "r²SCAN": -220, "PBEsol": -148, "PBEsol on the mesh": -130}, "axial_b_MHz": {"HSE06": -35.8, "DD-PBE0": -32.4, "r²SCAN": -37.6, "PBEsol": -26.5, "PBEsol on the mesh": -25.8}, "principal_values_in_HSE06_MHz": [-258, -150, -150], "axis_of_b_in_HSE06": "-0.57 0.58 0.57"}, {"nucleus": "²⁹Si", "count": 4, "place_Å": "-1.83 -2.04 -0.41", "from_the_nearest_atom_with_the_most_spin_Å": 3.7, "neighbours": "3 Si at 2.36 to 2.44 Å", "spin_on_each_atom": {"HSE06": 0.009, "DD-PBE0": 0.014, "r²SCAN": 0.012, "PBEsol": 0.019, "PBEsol on the mesh": 0.018}, "spin_in_its_sphere_in_HSE06": {"s": 0.003, "p": -0.002, "d": 0.001}, "isotropic_a_MHz": {"HSE06": -25.7, "DD-PBE0": -26.0, "r²SCAN": -32.5, "PBEsol": -26.4, "PBEsol on the mesh": -25.1}, "axial_b_MHz": {"HSE06": 1.29, "DD-PBE0": 0.92, "r²SCAN": 1.5, "PBEsol": 0.71, "PBEsol on the mesh": 0.69}, "principal_values_in_HSE06_MHz": [-27.8, -26.2, -23.1], "axis_of_b_in_HSE06": "-0.30 0.81 0.51"}, {"nucleus": "²⁹Si", "count": 2, "place_Å": "4.77 -0.68 -4.77", "from_the_nearest_atom_with_the_most_spin_Å": 3.8, "neighbours": "4 Si at 2.35 to 2.37 Å", "spin_on_each_atom": {"HSE06": 0.022, "DD-PBE0": 0.024, "r²SCAN": 0.024, "PBEsol": 0.024, "PBEsol on the mesh": 0.023}, "spin_in_its_sphere_in_HSE06": {"s": 0.002, "p": 0.007}, "isotropic_a_MHz": {"HSE06": -20.1, "DD-PBE0": -18.3, "r²SCAN": -21.6, "PBEsol": -17.3, "PBEsol on the mesh": -13.8}, "axial_b_MHz": {"HSE06": -2.58, "DD-PBE0": -2.69, "r²SCAN": -2.71, "PBEsol": -2.69, "PBEsol on the mesh": -2.79}, "principal_values_in_HSE06_MHz": [-25.2, -17.8, -17.2], "axis_of_b_in_HSE06": "-0.50 0.71 0.50"}, {"nucleus": "²⁹Si", "count": 4, "place_Å": "-0.65 -3.39 -1.98", "from_the_nearest_atom_with_the_most_spin_Å": 3.86, "neighbours": "4 Si at 2.34 to 2.38 Å", "spin_on_each_atom": {"HSE06": 0.014, "DD-PBE0": 0.016, "r²SCAN": 0.016, "PBEsol": 0.018, "PBEsol on the mesh": 0.016}, "spin_in_its_sphere_in_HSE06": {"s": 0.002, "p": 0.005}, "isotropic_a_MHz": {"HSE06": -18.4, "DD-PBE0": -17.0, "r²SCAN": -19.6, "PBEsol": -16.3, "PBEsol on the mesh": -21.0}, "axial_b_MHz": {"HSE06": -1.58, "DD-PBE0": -1.83, "r²SCAN": -1.71, "PBEsol": -2.16, "PBEsol on the mesh": -1.71}, "principal_values_in_HSE06_MHz": [-21.5, -17.0, -16.5], "axis_of_b_in_HSE06": "-0.45 0.83 0.33"}, {"nucleus": "²⁹Si", "count": 4, "place_Å": "4.75 -3.40 -2.05", "from_the_nearest_atom_with_the_most_spin_Å": 3.81, "neighbours": "4 Si at 2.35 to 2.38 Å", "spin_on_each_atom": {"HSE06": 0.015, "DD-PBE0": 0.015, "r²SCAN": 0.016, "PBEsol": 0.015, "PBEsol on the mesh": 0.015}, "spin_in_its_sphere_in_HSE06": {"s": 0.002, "p": 0.004, "d": 0.001}, "isotropic_a_MHz": {"HSE06": -15.5, "DD-PBE0": -13.6, "r²SCAN": -16.9, "PBEsol": -11.5}, "axial_b_MHz": {"HSE06": -1.59, "DD-PBE0": -1.65, "r²SCAN": -1.78, "PBEsol": -1.53, "PBEsol on the mesh": -1.58}, "principal_values_in_HSE06_MHz": [-18.7, -14.3, -13.6], "axis_of_b_in_HSE06": "0.61 -0.50 -0.61"}, {"nucleus": "²⁹Si", "count": 2, "place_Å": "-6.13 -0.69 6.13", "from_the_nearest_atom_with_the_most_spin_Å": 5.88, "neighbours": "4 Si at 2.36 Å", "spin_on_each_atom": {"HSE06": 0.008, "DD-PBE0": 0.008, "r²SCAN": 0.009, "PBEsol": 0.009, "PBEsol on the mesh": 0.009}, "spin_in_its_sphere_in_HSE06": {"s": 0.001, "p": 0.002}, "isotropic_a_MHz": {"PBEsol": -10.4, "PBEsol on the mesh": -6.43}, "axial_b_MHz": {"HSE06": -0.93, "DD-PBE0": -0.89, "r²SCAN": -1.04, "PBEsol": -0.75, "PBEsol on the mesh": -0.94}, "principal_values_in_HSE06_MHz": [-12.1, -9.7, -8.9], "axis_of_b_in_HSE06": "0.46 0.76 -0.46"}, {"nucleus": "²⁹Si", "count": 4, "place_Å": "-6.12 4.75 0.68", "from_the_nearest_atom_with_the_most_spin_Å": 5.91, "neighbours": "4 Si at 2.35 to 2.37 Å", "spin_on_each_atom": {"HSE06": 0.009, "DD-PBE0": 0.009, "r²SCAN": 0.01, "PBEsol": 0.01, "PBEsol on the mesh": 0.009}, "spin_in_its_sphere_in_HSE06": {"s": 0.001, "p": 0.003}, "isotropic_a_MHz": {"HSE06": -7.85, "DD-PBE0": -7.17, "r²SCAN": -8.47, "PBEsol": -6.88, "PBEsol on the mesh": -8.43}, "axial_b_MHz": {"HSE06": -1.29, "DD-PBE0": -1.32, "r²SCAN": -1.4, "PBEsol": -1.28, "PBEsol on the mesh": -1.05}, "principal_values_in_HSE06_MHz": [-10.4, -6.83, -6.29], "axis_of_b_in_HSE06": "0.61 -0.48 0.63"}], "agreement_between_methods": {"about": "Each is against HSE06. The overlap is 1 − Σ|s − s′|/Σ(|s| + |s′|) over all atoms, and is 1 where their spins are the same. The counts and the mean are over the shells above that have a principal value of 5 MHz or more in HSE06, and the mean is of the changes' sizes, in the principal value whose axis lies nearest to that of HSE06's largest.", "DD-PBE0": {"overlap_of_the_atoms'_spins": 0.93, "shells_with_the_same_sign_of_a": "7 of 7", "same_strongest_shell": true, "mean_change_in_the_largest_principal_value_percent": 6}, "r²SCAN": {"overlap_of_the_atoms'_spins": 0.96, "shells_with_the_same_sign_of_a": "7 of 7", "same_strongest_shell": true, "mean_change_in_the_largest_principal_value_percent": 11}, "PBEsol": {"overlap_of_the_atoms'_spins": 0.83, "shells_with_the_same_sign_of_a": "7 of 7", "same_strongest_shell": true, "mean_change_in_the_largest_principal_value_percent": 10}}, "host_crystal": {"space_group": "Fd-3m", "primitive_cell_Å": ["0.0000 2.7221 -2.7221", "-2.7221 -2.7221 0.0000", "0.0000 2.7221 2.7221"], "supercell_matrix": [[-3, -6, -3], [-3, 0, 3], [-3, 0, -3]], "nearest_image_Å": 16.3}, "run_times": ["a rough start in PBEsol or PBEsol+U, an HSE06 relaxation, and the couplings in HSE06 and then in the three other methods, and in PBEsol on a mesh, in VASP (214 atoms): 5,326 s on 32 vCPUs (AMD EPYC).", "a rough start in PBEsol or PBEsol+U and an HSE06 relaxation of the other state, in VASP (214 atoms): 2,863 s on 32 vCPUs (AMD EPYC)."]}